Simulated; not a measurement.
{"formula": "Ca4SnBi2", "space_group": "C2/m", "property": "electric field gradients and quadrupole couplings", "method": {"name": "r²SCAN+rVV10", "program": "dft", "known_error": "In our tests on 74 crystals, 83 quadrupole couplings of various elements lay typically 10% from the measured ones, and within 25% four times in five, though small ones can be far off."}, "notes": ["The gradients are for atoms at rest. Vzz is the tensor's principal value of largest size. A coupling is the size of eQVzz/h, for the isotope's tabulated quadrupole moment Q (Stone, IAEA, INDC(NDS)-0833, 2021, and for Bi arXiv:2503.19488). A site's number counts its element's sites in the structure's order. The gradients are calculated with harder PAW data than usual, which can change the gradients at elements other than Bi by about a tenth.", "Spin–orbit coupling is left out, which can move the gradients at and beside Sn and Bi. In our tests it moved some heavy elements' by next to nothing, and Bi's in Bi₂Se₃ by over half.", "The remaining notes are on the crystal's structure and ground state.", "The ground state's two gaps alone don't show whether spin–orbit coupling has inverted the bands."], "caution": "Some of these results are doubtful; see the notes after them.", "structure": {"cell": {"a": 12.202, "b": 4.898, "c": 9.015, "beta": 121.57}, "sites": [["Ca", "4i", 0.0823, 0, 0.3862], ["Ca", "4i", 0.3266, 0, 0.9413], ["Sn", "2a", 0, 0, 0], ["Bi", "4i", 0.3308, 0, 0.3206]], "relaxed_in": "r²SCAN+rVV10", "starting_structure": "a calculated one from the Alexandria database"}, "values": {"sites": {"Ca1": {"Vzz_1e21_V_per_m2": -2.48, "asymmetry": 0.03, "isotope": "43Ca", "quadrupole_coupling_size_MHz": 2.44, "highest_NQR_line_MHz": 0.523}, "Ca2": {"Vzz_1e21_V_per_m2": 2.19, "asymmetry": 0.5, "isotope": "43Ca", "quadrupole_coupling_size_MHz": 2.16, "highest_NQR_line_MHz": 0.451}, "Sn": {"Vzz_1e21_V_per_m2": 40.8, "asymmetry": 0.25}, "Bi": {"Vzz_1e21_V_per_m2": 44.3, "asymmetry": 0.03, "Vzz_axis": "towards a neighbouring Sn", "isotope": "209Bi", "quadrupole_coupling_size_MHz": 452, "highest_NQR_line_MHz": 75.4}}}, "ground_state": {"method": "r²SCAN+rVV10", "program": "dft", "energy_above_hull_meV_per_atom": 117, "magnetic_order": "none"}, "notes_on_the_results": {"notes": ["By Löwdin's projections, Bi's p orbital along the axis of Vzz holds 1.18 electrons, and the two across it 1.45 each on average. These counts move charge from anions to cations, so they compare only between sites with like neighbours, and to about 0.03 electron. In our tests such counts followed large changes of a gradient, but not always those of about 10%.", "At Ca1, Ca2 and Sn, a coarser mesh of k-points may change the gradient by up to a quarter, or by 0.04 × 10²¹ V/m² where it is small.", "The remaining notes are on the crystal's structure and ground state.", "The ground state's bands, in r²SCAN+rVV10, touch or overlap only slightly, and that functional can close a real gap."]}, "run_times": {"this_property": ["r²SCAN+rVV10 single point with electric field gradients, 2 runs (7 atoms, 800 eV cutoff): 43 s (882 k-points) and 83 s (1,944 k-points) on 16 vCPUs (Intel Xeon).", "r²SCAN+rVV10 single point (7 atoms, 400 k-points): 11 s on 16 vCPUs (Intel Xeon).", "Together these used 37 vCPU-minutes."]}}